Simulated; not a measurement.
{"formula": "Cu3SbS3", "space_group": "P2_12_12_1", "property": "band gap under pressure", "method": {"name": "r²SCAN, from cells of slightly less and more volume with the shape and atoms relaxed, at 0 K", "program": "dft", "known_error": "In our tests of r²SCAN on nine mostly stiff crystals without moments, the gap's dE/d ln V was on average 1.0 eV from the measured one and its dE/dP 7 meV per GPa, though a soft crystal's error per GPa can be many times that."}, "notes": ["The slopes leave out spin–orbit coupling, which can change them.", "The remaining notes are on the crystal's structure and ground state.", "r²SCAN puts Cu's and Ag's filled d levels too high, so such a compound's gap is typically 0.6 to 1.1 eV too narrow, and can close."], "caution": "Some of these results are doubtful; see the notes after them.", "structure": {"cell": {"a": 6.503, "b": 8.031, "c": 10.268}, "sites": [["Cu", "4a", 0.0141, 0.0757, 0.0368], ["Cu", "4a", 0.0578, 0.6692, 0.0935], ["Cu", "4a", 0.1315, 0.8685, 0.4141], ["Sb", "4a", 0.1142, 0.7267, 0.7636], ["S", "4a", 0.1, 0.3164, 0.9263], ["S", "4a", 0.0988, 0.3379, 0.5553], ["S", "4a", 0.123, 0.0498, 0.2472]], "relaxed_in": "r²SCAN", "starting_structure": "a calculated one from the Materials Project"}, "values": {"gap_slope_with_pressure_meV_per_GPa": null, "gap_slope_with_log_volume_eV": null, "least_direct_gap_slope_with_log_volume_eV": null, "hydrostatic_bulk_modulus_GPa": 43.1}, "ground_state": {"method": "r²SCAN", "program": "dft", "energy_above_hull_meV_per_atom": 39, "band_gap_eV": 1.22, "band_gap_with_spin_orbit_eV": 1.17, "magnetic_order": "none"}, "notes_on_the_results": {"notes": ["With 2% less and more volume (steps of 0.02 in ln V), and the shape and atoms relaxed, the pressure changes by +0.91 and −0.81 GPa, which is a bulk modulus of 43.1 GPa. Each 1% of volume changes a by 0.40%, b by 0.59% and c by 0.02%.", "The r²SCAN gap changes by −20 meV when squeezed and by −1 meV when stretched. Those make no single slope. The squeezed side alone gives a dE/d ln V of 1.02 eV and the stretched side −0.03, and neither counts as a result.", "The least direct gap changes by −9 meV when squeezed and by −21 meV when stretched. Those make no single slope. The squeezed side alone gives a dE/d ln V of 0.47 eV and the stretched side −1.07, and neither counts as a result."]}, "run_times": {"this_property": ["r²SCAN relaxation in a fixed cell, 6 runs (28 atoms, 72 k-points): from 46 s (4 steps) to 75 s (5 steps) on 16 vCPUs, summing to 6.3 min.", "r²SCAN single point with band energies, 3 runs (28 atoms, 24 k-points): from 25 s (bands at 36 k-points) to 33 s (bands at 35 k-points) on 16 vCPUs (AMD EPYC), summing to 83 s.", "Together these used 2.1 vCPU-hours."]}}